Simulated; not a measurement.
{"formula": "TlPaBr6", "space_group": "R-3", "property": "Bader charges", "method": {"name": "r²SCAN+rVV10, with Bader's analysis of the density", "program": "our DFT code", "known_error": "In our tests on over 100 crystals, our DFT code's and VASP's mean charges of an element differed by 0.01 e in the median, and by about 0.3 e at most, in perchlorates, where our DFT code's match a calculation with all the electrons."}, "notes": ["A Bader charge is not an oxidation state: in a salt it's usually smaller, and in an alloy it also counts how the atoms share the space.", "Our own script averages the atoms' charges, and gives any maximum of the density on a bond between two like atoms of a non-metal or metalloid to those atoms.", "The values leave out spin–orbit coupling.", "The remaining notes are on the crystal's structure and ground state.", "Few compounds of Pa have been made, so a missing competing phase is likelier than usual.", "Where empty 5f levels set the gap, that in r²SCAN+rVV10 can be far narrower than a hybrid functional's, and we haven't tested it against measurement.", "With spin–orbit coupling a gap in r²SCAN+rVV10 is usually too narrow, so it needn't be nearer the real one than the gap without."], "structure": {"cell": {"a": 7.151, "c": 19.772}, "sites": [["Tl", "3a", 0, 0, 0], ["Pa", "3b", 0, 0, 0.5], ["Br", "18f", -0.0015, 0.3867, 0.0885]], "relaxed_in": "r²SCAN+rVV10", "starting_structure": "a calculated one from the Alexandria database"}, "values": {"mean_charges_e": {"Tl": 0.74, "Pa": 2.43, "Br": -0.53}, "mean_basin_volumes_Å3": {"Tl": 32.9, "Pa": 18.9, "Br": 39.4}}, "ground_state": {"method": "r²SCAN+rVV10", "program": "our DFT code", "energy_above_hull_meV_per_atom": 0, "magnetic_order": "none"}, "run_times": {"this_property": ["Our DFT code, r²SCAN+rVV10 single point with Bader charges (8 atoms, 162 k-points): 60 s on 4 vCPUs (Intel Xeon)."]}}